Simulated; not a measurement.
{"material": "amorphous SiO₂/largely crystalline HfO₂ with an oxide layer of 75% Sr and 25% Lu", "family": "dipole layers between amorphous silica and largely crystalline hafnia", "design": {"dopant": "Sr", "codopant": "Lu", "share": 25}, "added_cations_1e14_per_cm2": {"Lu": 1.81, "Sr": 5.44}, "method": "Learned potentials made this structure. NEP89 quenched the two films, and PET-MAD relaxed them, and then, with every mass set to 25 u, melted the middle of the stack at 5000 K, held it at 3200 K for 4.5 ps, cooled it to 1400 K in 9 ps and then to 100 K, and relaxed it. r²SCAN at 500 eV (PAW, Γ point, dipole correction) then relaxed it for up to 12 steps, towards 0.12 eV/Å. Atoms tagged 0 stayed where the potentials put them, and those tagged 2 moved as one body. The undoped stacks' and crystalline oxides' values were calculated beforehand in the DFT code, with the same PAW files. A threshold shift is the vacuum step of a blank, which is the same stack with a layer of HfO₂, less this stack's.", "check_against_measurements": "This method missed its check: for six elements, differences between mean shifts were 0.32 V off, where 0.25 was allowed and predicting no change gives 0.44. That supports a large change's direction, and not its size. The other quantities are unchecked. No measured shift was compared for Lu. Measured with Sr alone, in other stacks: the most negative of five caps of unknown dose (Kirsch et al., Applied Physics Letters, 2008), whose shifts were 0.25 to 0.6 V in size (Sivasubramani et al., VLSI Symposium 2007).", "limits": "There is no silicon channel, gate metal or fixed charge, and the layer was put at the interface by hand. The potentials have no explicit long-range electrostatics. PET-MAD's energies favour large dipoles more than r²SCAN's do, so it probably exaggerates differences between layers. The slab's free faces can set its gap. The melt's height is fixed by an assumed volume for each oxide, which the added thickness mostly repeats.", "note": "This is one small glass. Its step scatters from glass to glass by 0.6 to 1.2 V, depending on the layer, so only the mean of many is a prediction. A state's shares are as the DFT code divides it among the atoms, and another division would give other shares.", "zero_of_the_shifts": "The blank only adds HfO₂ to HfO₂, which should shift nothing, yet its vacuum step lies 0.26 ± 0.05 V from that of the stack with no layer, for an unknown cause. So the zero of these shifts is unsure by about that much, and those from the blank were mostly more negative than the measured ones.", "threshold_shift_of_all_cells_V": {"mean": -1.041, "standard_error": 0.085, "cells": 128, "mean_from_the_stack_with_no_layer": -0.776}, "r2SCAN": {"vacuum_step_hafnia_less_silica_eV": 0.192, "slab_gap_eV": 3.766, "highest_filled_state_shares": {"O": 0.95, "Si": 0.0, "Hf": 0.04, "Sr": 0.0, "Lu": 0.0}, "lowest_empty_state_shares": {"O": 0.69, "Si": 0.13, "Hf": 0.02, "Sr": 0.16, "Lu": 0.01}, "threshold_shift_V": -2.136, "largest_force_left_eV_per_angstrom": 0.085, "dopants": {"Lu": {"effective_coordination_number": 5.26, "oxygen_bond_angstrom": 2.176, "share_of_its_oxygens_on_Si": 0.36, "share_of_its_oxygens_on_Hf": 0.82}, "Sr": {"effective_coordination_number": 4.81, "oxygen_bond_angstrom": 2.52, "share_of_its_oxygens_on_Si": 0.56, "share_of_its_oxygens_on_Hf": 0.64}}, "Si_O_Si_bridges": 40, "oxygens_on_one_Si": 16, "O_O_bonds": 0}, "structure_from_the_learned_potentials": {"cell_angstrom": [10.5, 10.5, 29.0], "elements": "O O O O O Si Si O Si Si Si Si O O O O O O Si O O O Si O Si Si O Si Si O O O O O O Si O O O O Si O O O O Si Si Si O O O Si Si Si O O O O O O O Si O O O Si O O Si Si O O Hf Hf O Hf Hf O Hf O O O O O Hf O O O O Hf O O Hf Hf Hf Hf Hf O Hf O O Hf Hf O O O O O O O O Hf O O Hf O Hf O O O O O Hf O O Hf O O O O O Hf O O O O Hf O Hf O O O Hf O O Sr O Sr O Sr Sr Lu O O O O O Lu Sr O Sr", "tags": "11100010101011010011110001001100010111001110101101010011110111000111000021212112221112111112212111112221211122222222222121111112212221112112122211111111111111111", "positions_angstrom": [[7.238, 0.764, 9.499], [0.991, 7.988, 9.339], [0.216, 8.601, 12.301], [3.056, 2.138, 5.245], [9.836, 2.84, 7.538], [6.588, 8.017, 8.495], [9.59, 9.776, 12.108], [6.633, 6.939, 7.291], [2.59, 8.229, 9.186], [5.746, 5.693, 6.803], [6.491, 3.924, 15.05], [9.728, 3.36, 5.984], [9.034, 9.713, 10.55], [1.919, 1.75, 14.769], [7.892, 8.933, 8.34], [2.438, 0.39, 11.224], [4.562, 0.267, 6.413], [6.863, 2.815, 7.478], [7.737, 6.628, 10.795], [1.464, 2.697, 12.201], [6.704, 1.829, 11.912], [6.505, 7.25, 9.897], [1.737, 2.535, 6.079], [1.404, 1.349, 7.155], [3.181, 6.99, 6.658], [0.181, 6.608, 9.722], [0.522, 5.616, 8.487], [4.098, 9.515, 7.279], [8.284, 2.15, 16.504], [3.998, 9.291, 12.872], [2.936, 9.624, 8.431], [5.341, 8.984, 8.168], [10.031, 4.957, 6.109], [10.396, 0.725, 11.992], [1.696, 6.51, 6.257], [1.161, 1.386, 11.241], [3.318, 8.434, 10.616], [2.234, 7.21, 13.168], [3.284, 7.019, 8.293], [5.412, 4.876, 8.164], [3.67, 9.842, 11.369], [0.61, 1.738, 9.7], [7.271, 5.166, 11.354], [1.871, 3.975, 6.847], [7.159, 2.407, 15.312], [6.883, 3.196, 5.883], [0.701, 7.079, 12.627], [1.082, 2.795, 13.915], [3.531, 8.483, 6.156], [9.937, 2.974, 13.862], [0.426, 2.668, 5.123], [3.736, 7.744, 13.528], [5.512, 3.273, 8.278], [0.095, 1.511, 8.111], [9.068, 6.614, 9.831], [8.655, 9.907, 13.381], [0.735, 6.203, 11.211], [10.197, 6.381, 13.684], [6.562, 4.777, 5.754], [4.982, 0.144, 10.809], [9.125, 0.757, 16.419], [8.442, 10.211, 9.135], [9.449, 0.382, 8.013], [4.343, 6.039, 6.078], [8.344, 2.953, 5.276], [6.108, 1.298, 10.538], [5.467, 2.692, 9.808], [7.937, 7.563, 12.074], [0.892, 5.282, 6.949], [4.426, 1.811, 6.036], [4.299, 2.592, 7.459], [5.72, 2.302, 5.188], [7.449, 1.881, 23.447], [0.546, 3.062, 19.801], [2.196, 0.738, 23.866], [2.249, 5.682, 18.737], [3.948, 1.888, 23.446], [7.415, 9.65, 18.287], [7.239, 8.126, 19.686], [2.193, 5.991, 23.874], [0.445, 3.141, 21.868], [9.196, 8.431, 23.816], [7.406, 1.824, 17.879], [9.242, 9.56, 20.231], [5.663, 0.442, 18.335], [5.7, 0.738, 23.87], [0.683, 6.865, 18.236], [3.782, 4.327, 18.165], [4.182, 1.73, 17.788], [9.096, 0.189, 18.506], [9.484, 1.83, 19.508], [0.443, 5.667, 22.06], [3.944, 7.141, 23.444], [0.484, 8.286, 19.695], [9.196, 9.799, 22.337], [5.59, 5.539, 18.364], [5.359, 8.421, 16.458], [4.24, 9.397, 18.055], [9.424, 5.536, 18.285], [9.36, 4.372, 20.195], [9.194, 5.989, 23.877], [0.445, 1.884, 23.447], [5.697, 9.802, 22.341], [5.554, 4.301, 20.088], [5.696, 5.994, 23.873], [2.175, 9.499, 20.056], [9.164, 3.508, 16.559], [5.661, 1.746, 19.882], [7.448, 0.416, 22.049], [5.695, 3.18, 23.821], [9.197, 3.176, 23.829], [2.195, 9.805, 22.338], [2.192, 8.432, 23.81], [0.445, 8.393, 21.857], [7.446, 7.138, 23.446], [0.445, 0.42, 22.051], [9.195, 4.548, 22.354], [7.455, 3.139, 21.868], [5.692, 8.434, 23.816], [2.256, 7.017, 20.195], [3.946, 8.393, 21.858], [2.098, 1.869, 19.436], [3.944, 2.848, 19.614], [2.255, 4.315, 20.282], [0.136, 9.528, 18.001], [9.849, 4.803, 15.027], [5.806, 4.636, 16.325], [7.45, 8.388, 21.86], [3.945, 5.666, 22.061], [7.512, 4.859, 18.419], [3.949, 0.419, 22.054], [5.696, 4.554, 22.351], [2.198, 3.179, 23.821], [9.004, 7.129, 19.473], [5.625, 6.945, 20.014], [6.833, 8.19, 15.013], [0.444, 7.14, 23.443], [1.355, 4.272, 14.662], [3.929, 8.217, 19.749], [9.194, 0.733, 23.867], [0.673, 4.326, 18.208], [7.448, 5.665, 22.06], [2.193, 4.552, 22.35], [3.948, 3.141, 21.864], [7.736, 4.801, 14.347], [2.242, 0.256, 17.628], [4.849, 6.7, 12.936], [3.54, 3.351, 15.886], [9.4, 6.212, 16.355], [8.715, 3.163, 11.882], [4.951, 4.451, 11.8], [7.461, 3.129, 19.712], [5.301, 3.682, 13.981], [5.646, 9.559, 20.17], [3.941, 7.924, 15.111], [3.844, 6.851, 18.077], [6.512, 7.32, 17.713], [6.895, 6.704, 13.609], [9.197, 8.659, 15.647], [5.748, 10.351, 16.256], [6.488, 0.248, 13.992]]}, "structure_after_r2SCAN": {"cell_angstrom": [10.5, 10.5, 29.0], "elements": "O O O O O Si Si O Si Si Si Si O O O O O O Si O O O Si O Si Si O Si Si O O O O O O Si O O O O Si O O O O Si Si Si O O O Si Si Si O O O O O O O Si O O O Si O O Si Si O O Hf Hf O Hf Hf O Hf O O O O O Hf O O O O Hf O O Hf Hf Hf Hf Hf O Hf O O Hf Hf O O O O O O O O Hf O O Hf O Hf O O O O O Hf O O Hf O O O O O Hf O O O O Hf O Hf O O O Hf O O Sr O Sr O Sr Sr Lu O O O O O Lu Sr O Sr", "tags": "11100010101011010011110001001100010111001110101101010011110111000111000021212112221112111112212111112221211122222222222121111112212221112112122211111111111111111", "positions_angstrom": [[7.165, 0.778, 9.325], [0.953, 8.046, 9.197], [0.27, 8.673, 12.046], [3.056, 2.138, 5.245], [9.836, 2.84, 7.538], [6.588, 8.017, 8.495], [9.664, 9.869, 12.051], [6.633, 6.939, 7.291], [2.56, 8.235, 9.16], [5.746, 5.693, 6.803], [6.805, 4.064, 14.792], [9.728, 3.36, 5.984], [8.974, 9.863, 10.549], [2.24, 1.932, 14.68], [7.892, 8.933, 8.34], [2.431, 0.376, 11.095], [4.562, 0.267, 6.413], [6.863, 2.815, 7.478], [7.744, 6.636, 10.773], [1.716, 2.717, 12.087], [6.748, 1.649, 11.825], [6.489, 7.254, 9.888], [1.737, 2.535, 6.079], [1.404, 1.349, 7.155], [3.181, 6.99, 6.658], [0.192, 6.667, 9.668], [0.522, 5.616, 8.487], [4.098, 9.515, 7.279], [8.545, 2.306, 16.202], [4.069, 9.411, 12.762], [2.936, 9.624, 8.431], [5.341, 8.984, 8.168], [10.031, 4.957, 6.109], [10.469, 0.814, 11.969], [1.696, 6.51, 6.257], [1.222, 1.442, 11.178], [3.289, 8.418, 10.586], [2.271, 7.388, 13.081], [3.284, 7.019, 8.293], [5.412, 4.876, 8.164], [3.674, 9.868, 11.252], [0.647, 1.778, 9.652], [7.256, 5.16, 11.221], [1.871, 3.975, 6.847], [7.394, 2.523, 15.004], [6.883, 3.196, 5.883], [0.791, 7.193, 12.466], [1.366, 2.922, 13.777], [3.531, 8.483, 6.156], [10.238, 3.072, 13.756], [0.426, 2.668, 5.123], [3.765, 7.892, 13.446], [5.512, 3.273, 8.278], [0.095, 1.511, 8.111], [9.092, 6.681, 9.834], [8.778, 9.923, 13.354], [0.909, 6.285, 11.075], [10.295, 6.444, 13.452], [6.562, 4.777, 5.754], [4.945, 0.145, 10.605], [9.395, 0.935, 16.14], [8.405, 10.246, 9.102], [9.449, 0.382, 8.013], [4.343, 6.039, 6.078], [8.344, 2.953, 5.276], [6.101, 1.277, 10.439], [5.469, 2.719, 9.804], [7.893, 7.566, 12.053], [0.892, 5.282, 6.949], [4.426, 1.811, 6.036], [4.299, 2.592, 7.459], [5.72, 2.302, 5.188], [7.782, 2.22, 23.151], [0.886, 3.388, 19.503], [2.529, 1.077, 23.57], [2.573, 6.011, 18.412], [4.281, 2.227, 23.15], [7.772, 9.95, 18.019], [7.549, 8.457, 19.425], [2.526, 6.33, 23.578], [0.778, 3.48, 21.572], [9.529, 8.77, 23.519], [7.673, 2.067, 17.586], [9.592, 9.897, 19.952], [5.963, 0.723, 18.06], [6.033, 1.076, 23.573], [0.987, 7.191, 17.963], [4.125, 4.672, 17.862], [4.534, 2.068, 17.472], [9.449, 0.498, 18.252], [9.805, 2.184, 19.189], [0.776, 6.006, 21.763], [4.276, 7.48, 23.148], [0.832, 8.636, 19.415], [9.529, 10.138, 22.041], [5.94, 5.842, 18.128], [5.399, 8.582, 16.333], [4.438, 9.754, 17.838], [9.749, 5.862, 18.085], [9.701, 4.708, 19.895], [9.526, 6.328, 23.581], [0.778, 2.223, 23.151], [6.03, 10.141, 22.045], [5.874, 4.619, 19.799], [6.028, 6.332, 23.577], [2.498, 9.832, 19.82], [9.406, 3.659, 16.3], [5.965, 2.061, 19.594], [7.781, 0.755, 21.753], [6.028, 3.519, 23.525], [9.53, 3.515, 23.533], [2.528, 10.144, 22.042], [2.525, 8.771, 23.514], [0.778, 8.732, 21.561], [7.779, 7.477, 23.15], [0.778, 0.758, 21.755], [9.528, 4.887, 22.058], [7.788, 3.478, 21.572], [6.025, 8.773, 23.52], [2.599, 7.335, 19.869], [4.279, 8.732, 21.562], [2.421, 2.211, 19.073], [4.27, 3.167, 19.316], [2.578, 4.655, 19.965], [0.499, 9.867, 17.752], [10.148, 4.962, 14.853], [6.139, 4.897, 15.996], [7.783, 8.727, 21.563], [4.278, 6.005, 21.765], [7.829, 5.158, 18.136], [4.282, 0.758, 21.757], [6.029, 4.893, 22.055], [2.53, 3.518, 23.525], [9.316, 7.481, 19.197], [5.936, 7.259, 19.728], [6.753, 8.279, 14.781], [0.777, 7.479, 23.147], [1.676, 4.439, 14.406], [4.225, 8.555, 19.497], [9.527, 1.072, 23.571], [1.004, 4.647, 17.882], [7.781, 6.004, 21.764], [2.526, 4.891, 22.054], [4.28, 3.48, 21.568], [8.091, 4.874, 14.115], [2.522, 0.651, 17.165], [4.828, 6.814, 12.852], [3.847, 3.678, 15.642], [9.654, 6.401, 16.126], [8.516, 3.211, 12.161], [4.847, 4.734, 11.536], [7.788, 3.41, 19.411], [5.665, 3.999, 13.636], [5.973, 9.88, 19.868], [3.92, 8.126, 15.019], [4.21, 7.209, 17.725], [6.842, 7.645, 17.436], [6.855, 6.663, 13.572], [9.052, 8.813, 15.664], [5.963, 10.491, 16.045], [6.522, 0.116, 13.759]]}, "run_times": ["melt and quench of 2 cells with the learned potential PET-MAD, 64 runs (161 atoms): 2,335 to 5,266 s each on 4 vCPUs (AMD EPYC, Intel Xeon).", "r²SCAN relaxation, 128 runs (161 atoms): 110 to 1,275 s each on 16 vCPUs (AMD EPYC, Intel Xeon).", "HSE06 single point, 4 runs (161 atoms): 382 to 676 s each on 16 vCPUs (AMD EPYC)."]}